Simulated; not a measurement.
{"formula": "YPdAuSn", "space_group": "F-43m", "property": "Bader charges", "method": {"name": "r²SCAN, with Bader's analysis of the density", "program": "our DFT code", "known_error": "In our tests on over 100 crystals, our DFT code's and VASP's mean charges of an element differed by 0.01 e in the median, and by about 0.3 e at most, in perchlorates, where our DFT code's match a calculation with all the electrons."}, "notes": ["A Bader charge is not an oxidation state: in a salt it's usually smaller, and in an alloy it also counts how the atoms share the space.", "Our own script averages the atoms' charges, and gives any maximum of the density on a bond between two like atoms of a non-metal or metalloid to those atoms.", "Electrons between the atoms, as in an electride, count as an atom's unless the density has a maximum there.", "The values leave out spin–orbit coupling."], "values": {"mean_charges_e": {"Y": 1.75, "Pd": -0.84, "Au": -1.07, "Sn": 0.17}, "mean_basin_volumes_Å3": {"Y": 14.3, "Pd": 21.3, "Au": 24.0, "Sn": 21.3}}, "structure": {"cell": {"a": 6.867}, "sites": [["Y", "4a", 0, 0, 0], ["Pd", "4c", 0.25, 0.25, 0.25], ["Au", "4d", 0.75, 0.75, 0.75], ["Sn", "4b", 0.5, 0.5, 0.5]], "relaxed_in": "r²SCAN", "starting_structure": "a calculated one from the Alexandria database"}, "ground_state": {"method": "r²SCAN", "program": "our DFT code", "energy_above_hull_meV_per_atom": 83, "magnetic_order": "none"}, "run_times": {"this_property": ["Our DFT code, r²SCAN single point with Bader charges (4 atoms, 14×14×14 k-mesh): 12 s on 4 vCPUs (AMD EPYC)."]}}